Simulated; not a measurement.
{"formula": "Ti2NbSi", "space_group": "P4/mmm", "property": "Bader charges", "method": {"name": "r²SCAN, with Bader's analysis of the density", "program": "our DFT code", "known_error": "In our tests on over 100 crystals, our DFT code's and VASP's mean charges of an element differed by 0.01 e in the median, and by about 0.3 e at most, in perchlorates, where our DFT code's match a calculation with all the electrons."}, "notes": ["A Bader charge is not an oxidation state: in a salt it's usually smaller, and in an alloy it also counts how the atoms share the space.", "Our own script averages the atoms' charges, and gives any maximum of the density on a bond between two like atoms of a non-metal or metalloid to those atoms.", "Electrons between the atoms, as in an electride, count as an atom's unless the density has a maximum there."], "structure": {"cell": {"a": 4.23, "c": 3.509}, "sites": [["Ti", "2e", 0, 0.5, 0.5], ["Nb", "1a", 0, 0, 0], ["Si", "1c", 0.5, 0.5, 0]], "relaxed_in": "r²SCAN", "starting_structure": "a calculated one from the Alexandria database"}, "values": {"mean_charges_e": {"Ti": 0.97, "Nb": -0.32, "Si": -1.61}, "mean_basin_volumes_Å3": {"Ti": 11.3, "Nb": 19.0, "Si": 21.3}}, "ground_state": {"method": "r²SCAN", "program": "our DFT code", "energy_above_hull_meV_per_atom": 74, "magnetic_order": "none"}, "notes_on_the_results": {"notes": ["The remaining notes are on the crystal's structure and ground state.", "Another structure of this formula, one from Alexandria in space group Cmcm, lies 48 meV per atom below the crystal."]}, "run_times": {"this_property": ["Our DFT code, r²SCAN single point with Bader charges (4 atoms, 3,146 k-points): 31 s on 4 vCPUs (Intel Xeon)."]}}